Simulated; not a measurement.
{"formula": "Ac2ZnMnO6", "space_group": "C2/m", "property": "band gap", "method": {"name": "HSE06, without phonons or spin–orbit coupling, but for the values that name the coupling", "program": "dft", "known_error": "In our tests on 44 magnetic insulators of 3d metals, HSE06 missed the measured gap, mostly an edge of absorption, by 0.7 eV on average, and was usually too wide."}, "notes": ["Whether the gap is direct is judged in the zone of the magnetic cell, which is twice as large as the crystal's primitive cell and folds its bands.", "Excitations within a partly filled d shell can absorb light far below this gap.", "That is with the moments along c, and is only an estimate, since a magnet's band edges may be other states in the two methods.", "The remaining notes are on the crystal's structure and ground state.", "r²SCAN+U can choose the wrong magnetic order, or give one to a crystal that really has none."], "values": {"band_gap_eV": 3.15, "gap_type": "indirect", "least_direct_gap_eV": 3.57, "band_gap_with_spin_orbit_eV": 3.14, "sizes_of_the_largest_moments_within_atomic_spheres_μB": {"Mn": 2.63}}, "structure": {"cell": {"a": 9.667, "b": 5.575, "c": 5.617, "beta": 125.43}, "sites": [["Zn", "2a", 0, 0, 0], ["Mn", "2d", 0, 0.5, 0.5], ["Ac", "4i", 0.2499, 0, 0.7489], ["O", "4i", 0.2597, 0, 0.2183], ["O", "8j", 0.0215, 0.2592, 0.2821]], "relaxed_in": "r²SCAN+U (U = 1.7 eV on Mn)", "starting_structure": "a calculated one from the Alexandria database"}, "ground_state": {"method": "r²SCAN+U", "program": "dft", "energy_above_hull_meV_per_atom": 0, "band_gap_eV": 2.11, "band_gap_with_spin_orbit_eV": 2.09, "magnetic_order": "antiferromagnetic"}, "notes_on_the_results": {"notes": ["The gap with spin–orbit coupling is HSE06's, less the 0.01 eV that the coupling takes from the gap in r²SCAN+U on this structure."]}, "run_times": {"this_property": ["HSE06 single point with band energies (20 atoms, 36 k-points, bands at 9 k-points, spin-polarised): 42 s on 32 vCPUs (AMD EPYC)."]}}